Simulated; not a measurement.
{"material": "amorphous B₀.₅Hf₀.₅O₁.₀₇N₀.₄₆ on GaN", "family": "amorphous insulators on GaN and silicon carbide", "design": {"channel": "GaN", "host": "Hf", "guest": "B", "share": 0.5, "nitrogen": 0.3}, "what": "one periodic stack of amorphous B₀.₅Hf₀.₅O₁.₀₇N₀.₄₆ and GaN(0001), with two interfaces", "formula": "Ga120Hf24B24H18N144O57", "method": "Quenched from the melt with the learned potential PET-MAD, and partly relaxed in r²SCAN with the channel's inner planes held. The barriers use this stack's line-up, HSE06 edges for the channel, and dielectric-dependent PBE0 edges for the vibrating glass. The channel is two mirrored halves, whose backs are capped with hydrogen and face each other across a gap.", "check_against_measurements": {"summary": "Barriers for holes were compared with 18 photoemission values from three groups, mostly of simple oxides on GaN. A change of insulator within one group's values was 0.63 eV off, against 1.03 eV for predicting no change, but among the metal oxides alone it was hardly better than predicting no change. Barriers for electrons failed the same check (1.6 eV off, no better than no change), and oxynitrides, the interface's own dipole and the other properties are unchecked.", "properties": {"barrier for holes": {"bar": "missed, with an error in a change of 0.63 eV, where 0.5 was allowed and predicting no change gives 1.03", "least_change_taken_as_resolved": "0.65 eV"}}, "failed": {"barrier for electrons": "an error in a change of 1.63 eV, against a bar of 0.50 and 1.60 for predicting no change"}}, "known_limit": "Against 12 measured cases on GaN and SiC, ten of this method's conduction edges were within about 0.8 eV, as often high as low. MgO's was about 3 eV too low, and that of an oxide of Al and Ti 1.5 eV too high. So a change in the barrier for electrons between insulators was no better than predicting none.", "caveats": ["By our own rule, a cell is partly crystallised if its cations' strongest Bragg peak is over half a perfect crystal's. Glassy ones have 0.15 to 0.4 of it, and some lie between.", "The hybrid's gaps of these glasses can miss those of real films by about 2 eV either way. Silica's is 9.9 eV against a measured 8.9 (Afanas'ev and Stesmans, 2000), and MgO's barriers on GaN are 2.3 eV for holes and 0.1 for electrons, against a measured 1.2 and 2.8 (Supardan and colleagues, 2019)."], "against_photoemission": "This very pair wasn't compared. In the check's HfO₂ on GaN, the barrier for holes is 0.31 eV above the median of 2 series of measurements (whose values span 1.3 eV). Nitrogen moves the valence edge, and this design may miss by another amount.", "quench_ps": 13.8, "partly_crystallised": false, "strongest_bragg_peak_of_the_cations": 0.16, "barriers_ev": {"electrons": 1.785, "holes": 0.401}, "r2scan_gap_at_one_k_point_ev": 1.41, "largest_force_left_ev_angstrom": 0.055, "structure_from_learned_potential": {"lattice_angstrom": [[9.567, 5.524, 0.0], [-9.567, 5.524, 0.0], [0.0, 0.0, 46.478]], "sites_fractional": [["Ga", 0.9982, 0.499, 0.6057], ["Ga", 0.159, 0.8314, 0.6029], ["Ga", 0.9864, 0.9922, 0.6027], ["Ga", 0.1625, 0.3332, 0.6059], ["Ga", 0.3288, 0.6679, 0.602], ["Ga", 0.3319, 0.1688, 0.6027], ["Ga", 0.4997, 0.4997, 0.5983], ["Ga", 0.651, 0.8235, 0.6051], ["Ga", 0.4952, 0.0029, 0.6045], ["Ga", 0.6638, 0.3335, 0.6006], ["Ga", 0.8246, 0.6624, 0.6055], ["Ga", 0.8211, 0.158, 0.6043], ["N", 0.1614, 0.6642, 0.5899], ["N", 0.3281, 0.9984, 0.5898], ["N", 0.1595, 0.1642, 0.5914], ["N", 0.3279, 0.4985, 0.5898], ["N", 0.4936, 0.8361, 0.5902], ["N", 0.4954, 0.331, 0.587], ["N", 0.6651, 0.6689, 0.5885], ["N", 0.8208, 0.9916, 0.5896], ["N", 0.661, 0.1643, 0.5887], ["N", 0.834, 0.4996, 0.5903], ["N", 0.9898, 0.8281, 0.5893], ["N", 0.9934, 0.329, 0.5922], ["Ga", 0.1655, 0.6662, 0.5478], ["Ga", 0.3333, 0.9997, 0.5479], ["Ga", 0.1658, 0.1665, 0.5484], ["Ga", 0.3317, 0.4994, 0.5475], ["Ga", 0.5003, 0.8347, 0.5479], ["Ga", 0.4995, 0.3323, 0.5462], ["Ga", 0.6684, 0.6686, 0.5472], ["Ga", 0.8313, 0.9986, 0.548], ["Ga", 0.666, 0.1657, 0.5475], ["Ga", 0.8343, 0.5008, 0.5481], ["Ga", 0.9982, 0.8323, 0.5478], ["Ga", 0.9988, 0.3328, 0.5489], ["N", 0.0, 0.5, 0.534], ["N", 0.1667, 0.8333, 0.534], ["N", 0.0, 0.0, 0.534], ["N", 0.1667, 0.3333, 0.534], ["N", 0.3333, 0.6667, 0.534], ["N", 0.3333, 0.1667, 0.534], ["N", 0.5, 0.5, 0.534], ["N", 0.6667, 0.8333, 0.534], ["N", 0.5, 0.0, 0.534], ["N", 0.6667, 0.3333, 0.534], ["N", 0.8333, 0.6667, 0.534], ["N", 0.8333, 0.1667, 0.534], ["Ga", 0.0, 0.5, 0.4919], ["Ga", 0.1667, 0.8333, 0.4919], ["Ga", 0.0, 0.0, 0.4919], ["Ga", 0.1667, 0.3333, 0.4919], ["Ga", 0.3333, 0.6667, 0.4919], ["Ga", 0.3333, 0.1667, 0.4919], ["Ga", 0.5, 0.5, 0.4919], ["Ga", 0.6667, 0.8333, 0.4919], ["Ga", 0.5, 0.0, 0.4919], ["Ga", 0.6667, 0.3333, 0.4919], ["Ga", 0.8333, 0.6667, 0.4919], ["Ga", 0.8333, 0.1667, 0.4919], ["N", 0.1667, 0.6667, 0.4781], ["N", 0.3333, 1.0, 0.4781], ["N", 0.1667, 0.1667, 0.4781], ["N", 0.3333, 0.5, 0.4781], ["N", 0.5, 0.8333, 0.4781], ["N", 0.5, 0.3333, 0.4781], ["N", 0.6667, 0.6667, 0.4781], ["N", 0.8333, 1.0, 0.4781], ["N", 0.6667, 0.1667, 0.4781], ["N", 0.8333, 0.5, 0.4781], ["N", 0.0, 0.8333, 0.4781], ["N", 1.0, 0.3333, 0.4781], ["Ga", 0.1667, 0.6667, 0.436], ["Ga", 0.3333, 1.0, 0.436], ["Ga", 0.1667, 0.1667, 0.436], ["Ga", 0.3333, 0.5, 0.436], ["Ga", 0.5, 0.8333, 0.436], ["Ga", 0.5, 0.3333, 0.436], ["Ga", 0.6667, 0.6667, 0.436], ["Ga", 0.8333, 1.0, 0.436], ["Ga", 0.6667, 0.1667, 0.436], ["Ga", 0.8333, 0.5, 0.436], ["Ga", 0.0, 0.8333, 0.436], ["Ga", 1.0, 0.3333, 0.436], ["N", 0.0, 0.5, 0.4223], ["N", 0.1667, 0.8333, 0.4223], ["N", 0.0, 0.0, 0.4223], ["N", 0.1667, 0.3333, 0.4223], ["N", 0.3333, 0.6667, 0.4223], ["N", 0.3333, 0.1667, 0.4223], ["N", 0.5, 0.5, 0.4223], ["N", 0.6667, 0.8333, 0.4223], ["N", 0.5, 0.0, 0.4223], ["N", 0.6667, 0.3333, 0.4223], ["N", 0.8333, 0.6667, 0.4223], ["N", 0.8333, 0.1667, 0.4223], ["Ga", 0.0, 0.5, 0.3802], ["Ga", 0.1667, 0.8333, 0.3802], ["Ga", 0.0, 0.0, 0.3802], ["Ga", 0.1667, 0.3333, 0.3802], ["Ga", 0.3333, 0.6667, 0.3802], ["Ga", 0.3333, 0.1667, 0.3802], ["Ga", 0.5, 0.5, 0.3802], ["Ga", 0.6667, 0.8333, 0.3802], ["Ga", 0.5, 0.0, 0.3802], ["Ga", 0.6667, 0.3333, 0.3802], ["Ga", 0.8333, 0.6667, 0.3802], ["Ga", 0.8333, 0.1667, 0.3802], ["N", 0.1667, 0.6667, 0.3664], ["N", 0.3333, 1.0, 0.3664], ["N", 0.1667, 0.1667, 0.3664], ["N", 0.3333, 0.5, 0.3664], ["N", 0.5, 0.8333, 0.3664], ["N", 0.5, 0.3333, 0.3664], ["N", 0.6667, 0.6667, 0.3664], ["N", 0.8333, 1.0, 0.3664], ["N", 0.6667, 0.1667, 0.3664], ["N", 0.8333, 0.5, 0.3664], ["N", 0.0, 0.8333, 0.3664], ["N", 1.0, 0.3333, 0.3664], ["H", 0.3333, 1.0, 0.3444], ["H", 0.1667, 0.1667, 0.3444], ["H", 0.3333, 0.5, 0.3444], ["H", 0.5, 0.8333, 0.3444], ["H", 0.6667, 0.6667, 0.3444], ["H", 0.6667, 0.1667, 0.3444], ["H", 0.8333, 0.5, 0.3444], ["H", 0.0, 0.8333, 0.3444], ["H", 1.0, 0.3333, 0.3444], ["Ga", 0.9993, 0.5022, 0.0029], ["Ga", 0.1686, 0.8329, 0.001], ["Ga", 0.0001, 0.9946, 0.9986], ["Ga", 0.1683, 0.3328, 0.9998], ["Ga", 0.3344, 0.6687, 0.0029], ["Ga", 0.3309, 0.1629, 0.9994], ["Ga", 0.5041, 0.5011, 0.003], ["Ga", 0.6725, 0.8304, 0.9996], ["Ga", 0.5063, 0.9999, 0.0008], ["Ga", 0.6681, 0.3322, 0.999], ["Ga", 0.8329, 0.6625, 0.9984], ["Ga", 0.8307, 0.1586, 0.0005], ["N", 0.1683, 0.6673, 0.0155], ["N", 0.3384, 0.0002, 0.0135], ["N", 0.1663, 0.1647, 0.0128], ["N", 0.3347, 0.4998, 0.0144], ["N", 0.5055, 0.8343, 0.0134], ["N", 0.4986, 0.3297, 0.0129], ["N", 0.6696, 0.6647, 0.0156], ["N", 0.8373, 0.9972, 0.0143], ["N", 0.6688, 0.1669, 0.014], ["N", 0.8296, 0.4965, 0.0147], ["N", 0.9995, 0.8286, 0.0133], ["N", 0.9989, 0.3307, 0.0122], ["Ga", 0.1668, 0.6672, 0.0569], ["Ga", 0.3342, 0.0001, 0.0559], ["Ga", 0.1663, 0.1658, 0.0554], ["Ga", 0.3335, 0.4997, 0.0564], ["Ga", 0.5019, 0.8341, 0.056], ["Ga", 0.5001, 0.3324, 0.0556], ["Ga", 0.668, 0.6671, 0.0565], ["Ga", 0.8341, 0.9992, 0.0558], ["Ga", 0.6673, 0.1673, 0.056], ["Ga", 0.8319, 0.5001, 0.0561], ["Ga", 0.9989, 0.8323, 0.0554], ["Ga", 0.9997, 0.3325, 0.0556], ["N", 0.0, 0.5, 0.0697], ["N", 0.1667, 0.8333, 0.0697], ["N", 0.0, 0.0, 0.0697], ["N", 0.1667, 0.3333, 0.0697], ["N", 0.3333, 0.6667, 0.0697], ["N", 0.3333, 0.1667, 0.0697], ["N", 0.5, 0.5, 0.0697], ["N", 0.6667, 0.8333, 0.0697], ["N", 0.5, 0.0, 0.0697], ["N", 0.6667, 0.3333, 0.0697], ["N", 0.8333, 0.6667, 0.0697], ["N", 0.8333, 0.1667, 0.0697], ["Ga", 0.0, 0.5, 0.1118], ["Ga", 0.1667, 0.8333, 0.1118], ["Ga", 0.0, 0.0, 0.1118], ["Ga", 0.1667, 0.3333, 0.1118], ["Ga", 0.3333, 0.6667, 0.1118], ["Ga", 0.3333, 0.1667, 0.1118], ["Ga", 0.5, 0.5, 0.1118], ["Ga", 0.6667, 0.8333, 0.1118], ["Ga", 0.5, 0.0, 0.1118], ["Ga", 0.6667, 0.3333, 0.1118], ["Ga", 0.8333, 0.6667, 0.1118], ["Ga", 0.8333, 0.1667, 0.1118], ["N", 0.1667, 0.6667, 0.1255], ["N", 0.3333, 1.0, 0.1255], ["N", 0.1667, 0.1667, 0.1255], ["N", 0.3333, 0.5, 0.1255], ["N", 0.5, 0.8333, 0.1255], ["N", 0.5, 0.3333, 0.1255], ["N", 0.6667, 0.6667, 0.1255], ["N", 0.8333, 1.0, 0.1255], ["N", 0.6667, 0.1667, 0.1255], ["N", 0.8333, 0.5, 0.1255], ["N", 0.0, 0.8333, 0.1255], ["N", 1.0, 0.3333, 0.1255], ["Ga", 0.1667, 0.6667, 0.1676], ["Ga", 0.3333, 1.0, 0.1676], ["Ga", 0.1667, 0.1667, 0.1676], ["Ga", 0.3333, 0.5, 0.1676], ["Ga", 0.5, 0.8333, 0.1676], ["Ga", 0.5, 0.3333, 0.1676], ["Ga", 0.6667, 0.6667, 0.1676], ["Ga", 0.8333, 1.0, 0.1676], ["Ga", 0.6667, 0.1667, 0.1676], ["Ga", 0.8333, 0.5, 0.1676], ["Ga", 0.0, 0.8333, 0.1676], ["Ga", 1.0, 0.3333, 0.1676], ["N", 0.0, 0.5, 0.1814], ["N", 0.1667, 0.8333, 0.1814], ["N", 0.0, 0.0, 0.1814], ["N", 0.1667, 0.3333, 0.1814], ["N", 0.3333, 0.6667, 0.1814], ["N", 0.3333, 0.1667, 0.1814], ["N", 0.5, 0.5, 0.1814], ["N", 0.6667, 0.8333, 0.1814], ["N", 0.5, 0.0, 0.1814], ["N", 0.6667, 0.3333, 0.1814], ["N", 0.8333, 0.6667, 0.1814], ["N", 0.8333, 0.1667, 0.1814], ["Ga", 0.0, 0.5, 0.2235], ["Ga", 0.1667, 0.8333, 0.2235], ["Ga", 0.0, 0.0, 0.2235], ["Ga", 0.1667, 0.3333, 0.2235], ["Ga", 0.3333, 0.6667, 0.2235], ["Ga", 0.3333, 0.1667, 0.2235], ["Ga", 0.5, 0.5, 0.2235], ["Ga", 0.6667, 0.8333, 0.2235], ["Ga", 0.5, 0.0, 0.2235], ["Ga", 0.6667, 0.3333, 0.2235], ["Ga", 0.8333, 0.6667, 0.2235], ["Ga", 0.8333, 0.1667, 0.2235], ["N", 0.1667, 0.6667, 0.2373], ["N", 0.3333, 1.0, 0.2373], ["N", 0.1667, 0.1667, 0.2373], ["N", 0.3333, 0.5, 0.2373], ["N", 0.5, 0.8333, 0.2373], ["N", 0.5, 0.3333, 0.2373], ["N", 0.6667, 0.6667, 0.2373], ["N", 0.8333, 1.0, 0.2373], ["N", 0.6667, 0.1667, 0.2373], ["N", 0.8333, 0.5, 0.2373], ["N", 0.0, 0.8333, 0.2373], ["N", 1.0, 0.3333, 0.2373], ["H", 0.3333, 1.0, 0.2592], ["H", 0.1667, 0.1667, 0.2592], ["H", 0.3333, 0.5, 0.2592], ["H", 0.5, 0.8333, 0.2592], ["H", 0.6667, 0.6667, 0.2592], ["H", 0.6667, 0.1667, 0.2592], ["H", 0.8333, 0.5, 0.2592], ["H", 0.0, 0.8333, 0.2592], ["H", 1.0, 0.3333, 0.2592], ["Hf", 0.6998, 0.6199, 0.7403], ["O", 0.2797, 0.0309, 0.696], ["Hf", 0.158, 0.6699, 0.9375], ["O", 0.6451, 0.0197, 0.6855], ["Hf", 0.6462, 0.284, 0.7434], ["N", 0.9686, 0.5625, 0.8037], ["N", 0.1163, 0.2118, 0.7455], ["O", 0.7056, 0.7662, 0.7688], ["O", 0.3535, 0.234, 0.7786], ["N", 0.3328, 0.3884, 0.7128], ["O", 0.0081, 0.9839, 0.9591], ["O", 0.0041, 0.851, 0.6894], ["B", 0.503, 0.1866, 0.6441], ["O", 0.9885, 0.9488, 0.9066], ["O", 0.0335, 0.531, 0.6467], ["Hf", 0.8294, 0.933, 0.9305], ["Hf", 0.7822, 0.9434, 0.6642], ["B", 0.0103, 0.8163, 0.7571], ["O", 0.5749, 0.2492, 0.7009], ["B", 0.6708, 0.6616, 0.9581], ["N", 0.13, 0.8342, 0.6422], ["N", 0.5737, 0.4159, 0.7571], ["O", 0.3323, 0.0529, 0.9029], ["O", 0.1142, 0.7774, 0.9106], ["O", 0.5148, 0.0681, 0.7375], ["B", 0.6223, 0.8998, 0.896], ["O", 0.759, 0.4626, 0.7157], ["B", 0.4466, 0.3748, 0.7716], ["O", 0.525, 0.8924, 0.7642], ["O", 0.3306, 0.1393, 0.9589], ["O", 0.7801, 0.7508, 0.7078], ["N", 0.5911, 0.4638, 0.6813], ["B", 0.2262, 0.2992, 0.7295], ["B", 0.108, 0.2697, 0.6704], ["O", 0.7944, 0.0969, 0.9621], ["O", 0.9868, 0.901, 0.7385], ["B", 0.647, 0.3961, 0.6969], ["N", 0.8988, 0.668, 0.7597], ["O", 0.5439, 0.0215, 0.9578], ["N", 0.6897, 0.0077, 0.9176], ["B", 0.9244, 0.6057, 0.7816], ["O", 0.2642, 0.7232, 0.8426], ["O", 0.7713, 0.3867, 0.832], ["N", 0.3656, 0.1806, 0.6445], ["B", 0.9352, 0.4734, 0.8895], ["N", 0.5969, 0.5489, 0.8751], ["O", 0.5942, 0.7237, 0.8469], ["Hf", 0.9303, 0.1624, 0.7266], ["O", 0.2449, 0.6768, 0.7755], ["O", 0.2779, 0.608, 0.9096], ["N", 0.5129, 0.0567, 0.6482], ["B", 0.4856, 0.4804, 0.8918], ["O", 0.5242, 0.8921, 0.8767], ["B", 0.2537, 0.7053, 0.7145], ["O", 0.2224, 0.0694, 0.8199], ["O", 0.9177, 0.9389, 0.7931], ["Hf", 0.989, 0.6827, 0.6657], ["O", 0.3428, 0.6737, 0.6428], ["Hf", 0.2107, 0.5673, 0.8686], ["Hf", 0.4218, 0.1555, 0.8131], ["B", 0.8832, 0.4184, 0.8153], ["O", 0.9955, 0.5521, 0.9648], ["O", 0.5092, 0.3722, 0.8275], ["O", 0.5277, 0.4985, 0.6374], ["O", 0.4129, 0.477, 0.7821], ["Hf", 0.6473, 0.385, 0.8623], ["Hf", 0.8215, 0.4886, 0.9379], ["O", 0.5246, 0.5448, 0.9615], ["B", 0.4653, 0.927, 0.7425], ["N", 0.1274, 0.8795, 0.7762], ["O", 0.034, 0.3051, 0.6899], ["N", 0.4088, 0.5827, 0.6797], ["N", 0.6662, 0.3194, 0.9578], ["B", 0.6354, 0.7053, 0.8737], ["O", 0.2005, 0.3637, 0.9607], ["B", 0.6509, 0.0718, 0.6575], ["Hf", 0.1866, 0.5284, 0.673], ["Hf", 0.1977, 0.7761, 0.8023], ["O", 0.3007, 0.4745, 0.8496], ["O", 0.8096, 0.2391, 0.7448], ["O", 0.4725, 0.1568, 0.857], ["Hf", 0.4476, 0.024, 0.6945], ["O", 0.9612, 0.9824, 0.643], ["O", 0.674, 0.0041, 0.8199], ["B", 0.4183, 0.5422, 0.7086], ["O", 0.3802, 0.4184, 0.9077], ["B", 0.674, 0.0433, 0.9456], ["O", 0.0023, 0.4909, 0.9159], ["O", 0.5313, 0.2685, 0.8998], ["B", 0.8118, 0.8998, 0.7742], ["N", 0.1853, 0.3646, 0.6472], ["O", 0.4541, 0.6967, 0.8063], ["O", 0.1549, 0.1826, 0.6785], ["B", 0.9157, 0.8675, 0.7104], ["O", 0.3904, 0.948, 0.8126], ["N", 0.6905, 0.7983, 0.9605], ["Hf", 0.4645, 0.5318, 0.8259], ["O", 0.6023, 0.1986, 0.7859], ["N", 0.3688, 0.8408, 0.7209], ["B", 0.4668, 0.6871, 0.6563], ["B", 0.0066, 0.2724, 0.8068], ["O", 0.5077, 0.6249, 0.7301], ["O", 0.1846, 0.842, 0.9614], ["B", 0.4312, 0.1481, 0.885], ["Hf", 0.3773, 0.3611, 0.6678], ["O", 0.3171, 0.6657, 0.9628], ["Hf", 0.346, 0.5203, 0.9421], ["N", 0.9024, 0.3002, 0.8056], ["N", 0.7754, 0.1037, 0.643], ["N", 0.8037, 0.4657, 0.8921], ["Hf", 0.4159, 0.6741, 0.764], ["O", 0.2474, 0.5832, 0.7228], ["O", 0.8941, 0.9954, 0.703], ["N", 0.7817, 0.63, 0.9577], ["O", 0.6265, 0.3047, 0.6394], ["N", 0.6747, 0.8004, 0.8965], ["Hf", 0.1555, 0.0067, 0.6638], ["Hf", 0.1399, 0.9529, 0.9287], ["Hf", 0.4974, 0.165, 0.9394], ["Hf", 0.7249, 0.1135, 0.7853], ["O", 0.0916, 0.2292, 0.8072], ["O", 0.1521, 0.6815, 0.6935], ["N", 0.7946, 0.6197, 0.6459], ["Hf", 0.4963, 0.8572, 0.8348], ["B", 0.6514, 0.5354, 0.6543], ["O", 0.007, 0.4659, 0.8657], ["Hf", 0.1233, 0.0701, 0.7847], ["O", 0.8123, 0.0173, 0.7602], ["N", 0.6057, 0.7816, 0.6466]]}, "structure_after_r2scan": {"lattice_angstrom": [[9.567, 5.524, 0.0], [-9.567, 5.524, 0.0], [0.0, 0.0, 46.478]], "sites_fractional": [["Ga", 0.0011, 0.502, 0.6056], ["Ga", 0.1618, 0.8343, 0.6041], ["Ga", 0.9892, 0.9944, 0.6034], ["Ga", 0.1656, 0.3358, 0.606], ["Ga", 0.3324, 0.67, 0.6022], ["Ga", 0.3349, 0.1714, 0.603], ["Ga", 0.5025, 0.5016, 0.5991], ["Ga", 0.6544, 0.826, 0.6059], ["Ga", 0.4982, 0.0053, 0.6052], ["Ga", 0.6669, 0.3354, 0.6005], ["Ga", 0.8272, 0.6643, 0.6058], ["Ga", 0.8244, 0.1602, 0.6045], ["N", 0.165, 0.6674, 0.5902], ["N", 0.3311, 0.0007, 0.5902], ["N", 0.1622, 0.1662, 0.5916], ["N", 0.3312, 0.5008, 0.5898], ["N", 0.4971, 0.8386, 0.5904], ["N", 0.4986, 0.3339, 0.5871], ["N", 0.6674, 0.6709, 0.5889], ["N", 0.8238, 0.9932, 0.5899], ["N", 0.6634, 0.1658, 0.5888], ["N", 0.8365, 0.5018, 0.5903], ["N", 0.9929, 0.8303, 0.5897], ["N", 0.9964, 0.3317, 0.592], ["Ga", 0.166, 0.6668, 0.5481], ["Ga", 0.3335, 0.9998, 0.5482], ["Ga", 0.1659, 0.1667, 0.5486], ["Ga", 0.3322, 0.4996, 0.5477], ["Ga", 0.5008, 0.8352, 0.5482], ["Ga", 0.4997, 0.3328, 0.5464], ["Ga", 0.6687, 0.6689, 0.5476], ["Ga", 0.8315, 0.9985, 0.5483], ["Ga", 0.6662, 0.1657, 0.5476], ["Ga", 0.8347, 0.5012, 0.5482], ["Ga", 0.9985, 0.8326, 0.5482], ["Ga", 0.9992, 0.3332, 0.5491], ["N", 0.0, 0.5, 0.534], ["N", 0.1667, 0.8333, 0.534], ["N", 0.0, 0.0, 0.534], ["N", 0.1667, 0.3333, 0.534], ["N", 0.3333, 0.6667, 0.534], ["N", 0.3333, 0.1667, 0.534], ["N", 0.5, 0.5, 0.534], ["N", 0.6667, 0.8333, 0.534], ["N", 0.5, 0.0, 0.534], ["N", 0.6667, 0.3333, 0.534], ["N", 0.8333, 0.6667, 0.534], ["N", 0.8333, 0.1667, 0.534], ["Ga", 0.0, 0.5, 0.4919], ["Ga", 0.1667, 0.8333, 0.4919], ["Ga", 0.0, 0.0, 0.4919], ["Ga", 0.1667, 0.3333, 0.4919], ["Ga", 0.3333, 0.6667, 0.4919], ["Ga", 0.3333, 0.1667, 0.4919], ["Ga", 0.5, 0.5, 0.4919], ["Ga", 0.6667, 0.8333, 0.4919], ["Ga", 0.5, 0.0, 0.4919], ["Ga", 0.6667, 0.3333, 0.4919], ["Ga", 0.8333, 0.6667, 0.4919], ["Ga", 0.8333, 0.1667, 0.4919], ["N", 0.1667, 0.6667, 0.4781], ["N", 0.3333, 1.0, 0.4781], ["N", 0.1667, 0.1667, 0.4781], ["N", 0.3333, 0.5, 0.4781], ["N", 0.5, 0.8333, 0.4781], ["N", 0.5, 0.3333, 0.4781], ["N", 0.6667, 0.6667, 0.4781], ["N", 0.8333, 1.0, 0.4781], ["N", 0.6667, 0.1667, 0.4781], ["N", 0.8333, 0.5, 0.4781], ["N", 0.0, 0.8333, 0.4781], ["N", 1.0, 0.3333, 0.4781], ["Ga", 0.1667, 0.6667, 0.436], ["Ga", 0.3333, 1.0, 0.436], ["Ga", 0.1667, 0.1667, 0.436], ["Ga", 0.3333, 0.5, 0.436], ["Ga", 0.5, 0.8333, 0.436], ["Ga", 0.5, 0.3333, 0.436], ["Ga", 0.6667, 0.6667, 0.436], ["Ga", 0.8333, 1.0, 0.436], ["Ga", 0.6667, 0.1667, 0.436], ["Ga", 0.8333, 0.5, 0.436], ["Ga", 0.0, 0.8333, 0.436], ["Ga", 1.0, 0.3333, 0.436], ["N", 0.0, 0.5, 0.4223], ["N", 0.1667, 0.8333, 0.4223], ["N", 0.0, 0.0, 0.4223], ["N", 0.1667, 0.3333, 0.4223], ["N", 0.3333, 0.6667, 0.4223], ["N", 0.3333, 0.1667, 0.4223], ["N", 0.5, 0.5, 0.4223], ["N", 0.6667, 0.8333, 0.4223], ["N", 0.5, 0.0, 0.4223], ["N", 0.6667, 0.3333, 0.4223], ["N", 0.8333, 0.6667, 0.4223], ["N", 0.8333, 0.1667, 0.4223], ["Ga", 0.0, 0.5, 0.3802], ["Ga", 0.1667, 0.8333, 0.3802], ["Ga", 0.0, 0.0, 0.3802], ["Ga", 0.1667, 0.3333, 0.3802], ["Ga", 0.3333, 0.6667, 0.3802], ["Ga", 0.3333, 0.1667, 0.3802], ["Ga", 0.5, 0.5, 0.3802], ["Ga", 0.6667, 0.8333, 0.3802], ["Ga", 0.5, 0.0, 0.3802], ["Ga", 0.6667, 0.3333, 0.3802], ["Ga", 0.8333, 0.6667, 0.3802], ["Ga", 0.8333, 0.1667, 0.3802], ["N", 0.1667, 0.6667, 0.3664], ["N", 0.3333, 1.0, 0.3664], ["N", 0.1667, 0.1667, 0.3664], ["N", 0.3333, 0.5, 0.3664], ["N", 0.5, 0.8333, 0.3664], ["N", 0.5, 0.3333, 0.3664], ["N", 0.6667, 0.6667, 0.3664], ["N", 0.8333, 1.0, 0.3664], ["N", 0.6667, 0.1667, 0.3664], ["N", 0.8333, 0.5, 0.3664], ["N", 0.0, 0.8333, 0.3664], ["N", 1.0, 0.3333, 0.3664], ["H", 0.3333, 1.0, 0.3444], ["H", 0.1667, 0.1667, 0.3444], ["H", 0.3333, 0.5, 0.3444], ["H", 0.5, 0.8333, 0.3444], ["H", 0.6667, 0.6667, 0.3444], ["H", 0.6667, 0.1667, 0.3444], ["H", 0.8333, 0.5, 0.3444], ["H", 0.0, 0.8333, 0.3444], ["H", 1.0, 0.3333, 0.3444], ["Ga", 0.002, 0.5036, 0.0006], ["Ga", 0.1711, 0.8354, 0.0005], ["Ga", 0.0014, 0.9963, 0.9987], ["Ga", 0.1703, 0.335, 0.9991], ["Ga", 0.335, 0.67, 0.0029], ["Ga", 0.3328, 0.165, 0.9996], ["Ga", 0.5052, 0.5036, 0.0029], ["Ga", 0.6736, 0.8331, 0.9996], ["Ga", 0.5077, 0.0013, 0.0009], ["Ga", 0.6692, 0.3334, 0.9988], ["Ga", 0.8337, 0.6655, 0.9985], ["Ga", 0.8328, 0.1609, 0.0005], ["N", 0.1672, 0.6675, 0.0149], ["N", 0.3401, 0.0019, 0.0137], ["N", 0.1679, 0.1669, 0.0128], ["N", 0.336, 0.5014, 0.0145], ["N", 0.5061, 0.8356, 0.0137], ["N", 0.5005, 0.3325, 0.013], ["N", 0.6711, 0.6667, 0.0157], ["N", 0.8386, 0.9992, 0.0145], ["N", 0.6706, 0.1686, 0.0142], ["N", 0.834, 0.4994, 0.0136], ["N", 0.0016, 0.8305, 0.0133], ["N", 0.0009, 0.3333, 0.0119], ["Ga", 0.1661, 0.6669, 0.0565], ["Ga", 0.3343, 0.0003, 0.0558], ["Ga", 0.1664, 0.1663, 0.0553], ["Ga", 0.3335, 0.4997, 0.0563], ["Ga", 0.5018, 0.8342, 0.056], ["Ga", 0.5002, 0.3328, 0.0556], ["Ga", 0.6681, 0.6673, 0.0566], ["Ga", 0.8343, 0.9995, 0.0559], ["Ga", 0.6674, 0.1674, 0.056], ["Ga", 0.8329, 0.5004, 0.0555], ["Ga", 0.9993, 0.8325, 0.0554], ["Ga", 0.0, 0.3332, 0.0552], ["N", 0.0, 0.5, 0.0697], ["N", 0.1667, 0.8333, 0.0697], ["N", 0.0, 0.0, 0.0697], ["N", 0.1667, 0.3333, 0.0697], ["N", 0.3333, 0.6667, 0.0697], ["N", 0.3333, 0.1667, 0.0697], ["N", 0.5, 0.5, 0.0697], ["N", 0.6667, 0.8333, 0.0697], ["N", 0.5, 0.0, 0.0697], ["N", 0.6667, 0.3333, 0.0697], ["N", 0.8333, 0.6667, 0.0697], ["N", 0.8333, 0.1667, 0.0697], ["Ga", 0.0, 0.5, 0.1118], ["Ga", 0.1667, 0.8333, 0.1118], ["Ga", 0.0, 0.0, 0.1118], ["Ga", 0.1667, 0.3333, 0.1118], ["Ga", 0.3333, 0.6667, 0.1118], ["Ga", 0.3333, 0.1667, 0.1118], ["Ga", 0.5, 0.5, 0.1118], ["Ga", 0.6667, 0.8333, 0.1118], ["Ga", 0.5, 0.0, 0.1118], ["Ga", 0.6667, 0.3333, 0.1118], ["Ga", 0.8333, 0.6667, 0.1118], ["Ga", 0.8333, 0.1667, 0.1118], ["N", 0.1667, 0.6667, 0.1255], ["N", 0.3333, 1.0, 0.1255], ["N", 0.1667, 0.1667, 0.1255], ["N", 0.3333, 0.5, 0.1255], ["N", 0.5, 0.8333, 0.1255], ["N", 0.5, 0.3333, 0.1255], ["N", 0.6667, 0.6667, 0.1255], ["N", 0.8333, 1.0, 0.1255], ["N", 0.6667, 0.1667, 0.1255], ["N", 0.8333, 0.5, 0.1255], ["N", 0.0, 0.8333, 0.1255], ["N", 1.0, 0.3333, 0.1255], ["Ga", 0.1667, 0.6667, 0.1676], ["Ga", 0.3333, 1.0, 0.1676], ["Ga", 0.1667, 0.1667, 0.1676], ["Ga", 0.3333, 0.5, 0.1676], ["Ga", 0.5, 0.8333, 0.1676], ["Ga", 0.5, 0.3333, 0.1676], ["Ga", 0.6667, 0.6667, 0.1676], ["Ga", 0.8333, 1.0, 0.1676], ["Ga", 0.6667, 0.1667, 0.1676], ["Ga", 0.8333, 0.5, 0.1676], ["Ga", 0.0, 0.8333, 0.1676], ["Ga", 1.0, 0.3333, 0.1676], ["N", 0.0, 0.5, 0.1814], ["N", 0.1667, 0.8333, 0.1814], ["N", 0.0, 0.0, 0.1814], ["N", 0.1667, 0.3333, 0.1814], ["N", 0.3333, 0.6667, 0.1814], ["N", 0.3333, 0.1667, 0.1814], ["N", 0.5, 0.5, 0.1814], ["N", 0.6667, 0.8333, 0.1814], ["N", 0.5, 0.0, 0.1814], ["N", 0.6667, 0.3333, 0.1814], ["N", 0.8333, 0.6667, 0.1814], ["N", 0.8333, 0.1667, 0.1814], ["Ga", 0.0, 0.5, 0.2235], ["Ga", 0.1667, 0.8333, 0.2235], ["Ga", 0.0, 0.0, 0.2235], ["Ga", 0.1667, 0.3333, 0.2235], ["Ga", 0.3333, 0.6667, 0.2235], ["Ga", 0.3333, 0.1667, 0.2235], ["Ga", 0.5, 0.5, 0.2235], ["Ga", 0.6667, 0.8333, 0.2235], ["Ga", 0.5, 0.0, 0.2235], ["Ga", 0.6667, 0.3333, 0.2235], ["Ga", 0.8333, 0.6667, 0.2235], ["Ga", 0.8333, 0.1667, 0.2235], ["N", 0.1667, 0.6667, 0.2373], ["N", 0.3333, 1.0, 0.2373], ["N", 0.1667, 0.1667, 0.2373], ["N", 0.3333, 0.5, 0.2373], ["N", 0.5, 0.8333, 0.2373], ["N", 0.5, 0.3333, 0.2373], ["N", 0.6667, 0.6667, 0.2373], ["N", 0.8333, 1.0, 0.2373], ["N", 0.6667, 0.1667, 0.2373], ["N", 0.8333, 0.5, 0.2373], ["N", 0.0, 0.8333, 0.2373], ["N", 1.0, 0.3333, 0.2373], ["H", 0.3333, 1.0, 0.2592], ["H", 0.1667, 0.1667, 0.2592], ["H", 0.3333, 0.5, 0.2592], ["H", 0.5, 0.8333, 0.2592], ["H", 0.6667, 0.6667, 0.2592], ["H", 0.6667, 0.1667, 0.2592], ["H", 0.8333, 0.5, 0.2592], ["H", 0.0, 0.8333, 0.2592], ["H", 1.0, 0.3333, 0.2592], ["Hf", 0.7107, 0.638, 0.7451], ["O", 0.2955, 0.0541, 0.6966], ["Hf", 0.1682, 0.6784, 0.9355], ["O", 0.6567, 0.0326, 0.6861], ["Hf", 0.6578, 0.29, 0.7449], ["N", 0.9779, 0.5928, 0.8117], ["N", 0.1235, 0.2201, 0.7462], ["O", 0.7269, 0.7907, 0.7718], ["O", 0.3694, 0.2386, 0.7786], ["N", 0.3404, 0.3961, 0.7136], ["O", 0.0099, 0.9843, 0.9596], ["O", 0.0124, 0.8577, 0.6911], ["B", 0.5079, 0.191, 0.6443], ["O", 0.9972, 0.9686, 0.9066], ["O", 0.0384, 0.538, 0.6462], ["Hf", 0.8332, 0.9439, 0.9301], ["Hf", 0.7895, 0.9513, 0.6659], ["B", 0.0172, 0.8225, 0.7601], ["O", 0.5827, 0.2571, 0.7029], ["B", 0.6733, 0.6684, 0.9583], ["N", 0.1336, 0.8386, 0.6435], ["N", 0.5899, 0.4275, 0.7593], ["O", 0.3361, 0.0576, 0.9035], ["O", 0.1064, 0.7816, 0.9112], ["O", 0.5322, 0.0685, 0.7386], ["B", 0.6317, 0.9143, 0.8952], ["O", 0.7671, 0.4705, 0.7171], ["B", 0.4612, 0.3821, 0.773], ["O", 0.5058, 0.8636, 0.7623], ["O", 0.335, 0.1425, 0.9594], ["O", 0.7898, 0.7529, 0.7105], ["N", 0.5968, 0.4647, 0.6814], ["B", 0.2348, 0.3074, 0.7305], ["B", 0.1119, 0.2754, 0.6706], ["O", 0.8018, 0.1056, 0.9619], ["O", 0.995, 0.9058, 0.7406], ["B", 0.6556, 0.4048, 0.6988], ["N", 0.906, 0.6752, 0.7641], ["O", 0.5481, 0.0239, 0.9589], ["N", 0.6932, 0.0202, 0.9176], ["B", 0.93, 0.6219, 0.7881], ["O", 0.274, 0.7367, 0.8462], ["O", 0.7767, 0.39, 0.8351], ["N", 0.3703, 0.1856, 0.6442], ["B", 0.9429, 0.4887, 0.8849], ["N", 0.6054, 0.5594, 0.8788], ["O", 0.6005, 0.7269, 0.8479], ["Hf", 0.9372, 0.1728, 0.7281], ["O", 0.2342, 0.6728, 0.7807], ["O", 0.3048, 0.6313, 0.9101], ["N", 0.519, 0.0616, 0.6485], ["B", 0.4907, 0.4853, 0.8941], ["O", 0.5415, 0.9119, 0.8751], ["B", 0.2538, 0.7111, 0.7163], ["O", 0.2373, 0.0825, 0.8213], ["O", 0.9348, 0.9737, 0.7954], ["Hf", 0.992, 0.6863, 0.6672], ["O", 0.3493, 0.6757, 0.6428], ["Hf", 0.2103, 0.577, 0.8704], ["Hf", 0.4339, 0.1616, 0.8136], ["B", 0.9221, 0.453, 0.8278], ["O", 0.9992, 0.5383, 0.9603], ["O", 0.5169, 0.3824, 0.8297], ["O", 0.5301, 0.5048, 0.6382], ["O", 0.4199, 0.4784, 0.7838], ["Hf", 0.6498, 0.3895, 0.8628], ["Hf", 0.8213, 0.4937, 0.9379], ["O", 0.5274, 0.5524, 0.962], ["B", 0.465, 0.9221, 0.7419], ["N", 0.1353, 0.8908, 0.7787], ["O", 0.0405, 0.3122, 0.6906], ["N", 0.4144, 0.5913, 0.6812], ["N", 0.6671, 0.3234, 0.9578], ["B", 0.641, 0.7129, 0.875], ["O", 0.2032, 0.3694, 0.9602], ["B", 0.6591, 0.0804, 0.6578], ["Hf", 0.1913, 0.5339, 0.6718], ["Hf", 0.2007, 0.7862, 0.8057], ["O", 0.3005, 0.4836, 0.8525], ["O", 0.8321, 0.2655, 0.7479], ["O", 0.4795, 0.1641, 0.858], ["Hf", 0.4586, 0.0363, 0.6957], ["O", 0.9641, 0.9873, 0.6436], ["O", 0.6879, 0.0173, 0.8185], ["B", 0.4287, 0.5499, 0.71], ["O", 0.3818, 0.4161, 0.909], ["B", 0.6793, 0.0507, 0.946], ["O", 0.049, 0.5163, 0.9047], ["O", 0.5409, 0.2699, 0.9013], ["B", 0.8245, 0.9266, 0.7771], ["N", 0.1864, 0.3683, 0.647], ["O", 0.4517, 0.6955, 0.8079], ["O", 0.1609, 0.1897, 0.6786], ["B", 0.924, 0.8719, 0.7128], ["O", 0.4032, 0.9585, 0.8137], ["N", 0.6951, 0.805, 0.9607], ["Hf", 0.4619, 0.536, 0.8275], ["O", 0.6238, 0.213, 0.7878], ["N", 0.3625, 0.8526, 0.7195], ["B", 0.4745, 0.6932, 0.6575], ["B", 0.0497, 0.3097, 0.8111], ["O", 0.5139, 0.6293, 0.7321], ["O", 0.1899, 0.8433, 0.9612], ["B", 0.4388, 0.1524, 0.8859], ["Hf", 0.3847, 0.3656, 0.6688], ["O", 0.3171, 0.6674, 0.9634], ["Hf", 0.3509, 0.5269, 0.9418], ["N", 0.9461, 0.3391, 0.8124], ["N", 0.7832, 0.1109, 0.6432], ["N", 0.8143, 0.4724, 0.8933], ["Hf", 0.3952, 0.657, 0.7652], ["O", 0.2568, 0.5995, 0.7284], ["O", 0.899, 0.0011, 0.7052], ["N", 0.7823, 0.6334, 0.9577], ["O", 0.6309, 0.309, 0.6391], ["N", 0.6842, 0.8149, 0.8967], ["Hf", 0.1622, 0.0135, 0.6657], ["Hf", 0.1414, 0.9605, 0.9284], ["Hf", 0.4997, 0.1643, 0.9397], ["Hf", 0.7752, 0.1672, 0.7907], ["O", 0.1319, 0.2638, 0.8079], ["O", 0.1465, 0.6703, 0.6952], ["N", 0.7995, 0.6233, 0.6462], ["Hf", 0.5113, 0.8689, 0.8331], ["B", 0.6558, 0.539, 0.6549], ["O", 0.9987, 0.4843, 0.8574], ["Hf", 0.1383, 0.0837, 0.7858], ["O", 0.8194, 0.0405, 0.7629], ["N", 0.6129, 0.7896, 0.6476]]}, "definitions": "The barrier for holes is the channel's valence edge less the insulator's, and that for electrons is the insulator's conduction edge less the channel's. By our own rule, the glass's valence edge passes over one filled level for every 20 anions, which in oxides usually puts it 0.2 to 0.7 eV under the highest, and with nitrogen can put it further. Its conduction edge passes over up to as many empty levels that are spread over fewer than ten atoms.", "run_times": ["r²SCAN and HSE06 on the channel's crystal (4 atoms): 11 s on 16 vCPUs (Intel Xeon).", "melt, quench and vibrations of the glass with PET-MAD, 6 runs (116 atoms): 1,076 to 1,955 s each on 4 vCPUs (Intel Xeon).", "r²SCAN relaxation of the glass in the DFT code, 6 runs (116 atoms): 226 to 968 s each on 16 vCPUs (AMD EPYC, Intel Xeon).", "levels of the glass in the DFT code, once with HSE06 and twice with dielectric-dependent PBE0, 6 runs (116 atoms): 600 to 938 s each on 16 vCPUs (Intel Xeon).", "melt and quench of the insulator on the channel with PET-MAD, 10 runs (297 atoms): 911 to 1,652 s each on 16 vCPUs (Intel Xeon).", "r²SCAN relaxation of the stack in the DFT code, 10 runs (387 atoms): 538 to 1,316 s each on 16 vCPUs (AMD EPYC, Intel Xeon)."]}